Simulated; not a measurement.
{"formula": "DyCrO4", "space_group": "I4_1/amd", "property": "magnetic ground state among collinear orders", "method": {"name": "r²SCAN", "program": "our DFT code", "known_error": "On oxides and halides that come out as metals without a U in our tests, it told rightly whether a magnet has a net moment or is an antiferromagnet in 25 of 44, and gave moments to 32 of 38 that have no magnetic order. Its competing phases and elements may have used any of our builds. Put on one zero, their energies agreed within 0.13 meV per atom in nine of ten, but about one magnetic run in fifty ended in another state."}, "notes": ["The moments are spins alone, and a site's is that within a sphere whose radius is about 0.4 of its atom's shortest bond.", "The polarisation is averaged over about 0.1 eV.", "Dy is calculated as trivalent, with its 4f electrons held in the core, so their moment and levels are left out. Its PAW file is pslibrary's, regenerated with an added f projector that was set by agreement with VASP.", "Without a U, r²SCAN can turn an insulating oxide or halide with moments into a metal.", "r²SCAN can give a metal moments that are too large, or that the real one lacks, and can choose the wrong order."], "caution": "Some of these results are doubtful; see the notes after them.", "structure": {"origin_choice": 2, "cell": {"a": 7.102, "c": 6.227}, "sites": [["Dy", "4a", 0, 0.75, 0.125], ["Cr", "4b", 0, 0.25, 0.375], ["O", "16h", 0, 0.0674, 0.2003]], "relaxed_in": "r²SCAN", "starting_structure": "a measured one from the Crystallography Open Database"}, "values": {"magnetic_order_without_4f_moments": "ferromagnetic", "kind_of_order_is_decided_in_this_method": false, "net_moment_without_4f_moments_μB_per_formula_unit": 1.0, "magnetisation_without_4f_moments_T": 0.15, "site_moments_without_4f_moments_μB": {"Cr": 0.77}, "spin_polarisation_at_fermi_level_percent_without_4f_moments": 100, "whole_band_gap_of_the_insulating_spin_eV": 3.05, "list_of_orders": [{"order": "parallel spins", "energy_meV_per_magnetic_atom": 0}, {"order": "spins opposed in 1/4 of the Cr–Cr pairs at 3.88 Å, 1/4 at 5.87 Å and half at 5.91 Å", "energy_meV_per_magnetic_atom": 9.7}, {"order": "spins opposed in half of the Cr–Cr pairs at 3.88 Å, half at 5.87 Å and half at 5.91 Å", "energy_meV_per_magnetic_atom": 16.7}, {"order": "spins opposed in 1/4 of the Cr–Cr pairs at 3.88 Å, 3/4 at 5.87 Å and half at 5.91 Å", "energy_meV_per_magnetic_atom": 18.2}, {"order": "spins opposed in all of the Cr–Cr pairs at 3.88 Å, all at 5.87 Å and none at 5.91 Å", "energy_meV_per_magnetic_atom": 30}]}, "ground_state": {"method": "r²SCAN", "program": "our DFT code", "energy_above_hull_meV_per_atom": 0}, "notes_on_the_results": {"notes": ["By their coarse meshes of k-points, the list's energies can be several meV off.", "The crystal's relaxation began in space group Imma with 12 atoms in the primitive cell, and ended within 0.03 Å of the higher symmetry of space group I4_1/amd.", "Learned potentials relaxed some other structures of this formula and put them higher, and DFT didn't calculate them, so one may still be lower.", "The magnetic order is undecided, since the lowest states are too close to rank with confidence. One of them has opposed spins and no net moment, and the values are for another.", "This is the lowest state found from 18 collinear starts. The list's distances and energies, per Cr, are from rougher runs with fewer k-points, on the structure to which parallel spins first relaxed. With the two compared states relaxed and with the full k-points, the best other state (spins opposed in all of the pairs at 3.88 Å, all at 5.87 Å and none at 5.91 Å) lies 0.9 meV per Cr higher. The list leaves out further states, from +25 up.", "Parallel spins gain 11.3 meV per Cr on leaving the crystal's symmetry, under which the electrons share a degenerate level's orbitals equally. That comes from filling some of those orbitals rather than others, together with the distortion, and mostly from the filling if the atoms hardly move.", "A distortion to a lower symmetry strains the crystal by up to 0.9% and shifts atoms by up to 0.07 Å, which is averaged out in the structure that is given.", "It is a half-metal, with its gap in the minority spin."]}}